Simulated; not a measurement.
{"formula": "C21H15NO3", "space_group": "P-1", "property": "effective masses", "method": {"name": "r²SCAN+rVV10 without spin–orbit coupling or phonons, as the bare bands' conductivity masses, averaged over each edge's carriers at 300 K", "program": "The DFT code and BoltzTraP2 26.3.1"}, "notes": ["A carrier's mass is the harmonic mean over directions.", "The distance to the next band is the least at one k-point, among the states within 0.1 eV of the edge.", "A density-of-states mass gives the effective density of states at 300 K, and can lie under the conductivity mass where a band isn't parabolic.", "Values are capped at 50 mₑ. A heavier mass is only rough, and the interpolation's noise can make it far too light.", "Coordinates of k are in the reciprocal axes of the conventional cell.", "The remaining notes are on the crystal's structure and ground state.", "In a crystal of molecules, the gap in r²SCAN+rVV10 was typically 35 to 45% narrower than by G₀W₀ in our tests."], "values": {"electron_mass_mₑ": 43, "electron_masses_by_direction_mₑ": {"at 33° from the normal to the bc plane": 23, "at 17° from [111]": 49, "at 11° from [1−11]": "over 50"}, "electron_density_of_states_mass_mₑ": 12, "effective_density_of_conduction_states_at_300_K_per_cm3": 1e+21, "conduction_bottom_at": "zone-boundary point k = (0.5, 0.5, 0.5)", "distance_to_the_next_conduction_band_eV": 0.11, "hole_mass_mₑ": 7.2, "hole_masses_by_direction_mₑ": {"at 13° from [10−1]": 3.3, "at 26° from [101]": 12, "at 5° from b": 33}, "hole_density_of_states_mass_mₑ": 5.2, "effective_density_of_valence_states_at_300_K_per_cm3": 3e+20, "valence_top_at": "zone-boundary point k = (0.5, 0.5, 0)", "distance_to_the_next_valence_band_eV": 0.03}, "structure": {"cell": {"a": 6.225, "b": 11.279, "c": 11.314, "alpha": 75.84, "beta": 90.33, "gamma": 74.28}, "sites": [["C", "2i", 0.0005, 0.2763, 0.4748], ["C", "2i", -0.0049, 0.9305, 0.1662], ["C", "2i", 0.0388, 0.0002, 0.2451], ["C", "2i", 0.0431, 0.2652, 0.0935], ["C", "2i", 0.0453, 0.4784, 0.677], ["C", "2i", 0.1314, 0.757, 0.8255], ["C", "2i", 0.1329, 0.8801, 0.75], ["C", "2i", 0.1495, 0.4218, 0.3208], ["C", "2i", 0.1512, 0.8185, 0.1591], ["C", "2i", 0.1743, 0.2964, 0.3989], ["C", "2i", 0.1853, 0.6251, 0.5265], ["C", "2i", 0.2081, 0.5016, 0.6017], ["C", "2i", 0.2396, 0.9551, 0.3186], ["C", "2i", 0.3019, 0.8914, 0.6751], ["C", "2i", 0.3104, 0.6499, 0.825], ["C", "2i", 0.3215, 0.4394, 0.2461], ["C", "2i", 0.3529, 0.7753, 0.2305], ["C", "2i", 0.3965, 0.8438, 0.3103], ["C", "2i", 0.3801, 0.1866, 0.0117], ["C", "2i", 0.4849, 0.7849, 0.6724], ["C", "2i", 0.4929, 0.6629, 0.7512], ["H", "2i", 0.0171, 0.1815, 0.5321], ["H", "2i", 0.0602, 0.3841, 0.7353], ["H", "2i", 0.1604, 0.0347, 0.8911], ["H", "2i", 0.1161, 0.7649, 0.0976], ["H", "2i", 0.1884, 0.5392, 0.9389], ["H", "2i", 0.2755, 0.0092, 0.3796], ["H", "2i", 0.3169, 0.6423, 0.4682], ["H", "2i", 0.3038, 0.9834, 0.6177], ["H", "2i", 0.3092, 0.5319, 0.1852], ["H", "2i", 0.3043, 0.2113, 0.9187], ["H", "2i", 0.3553, 0.4253, 0.5983], ["H", "2i", 0.4461, 0.2633, 0.024], ["H", "2i", 0.4746, 0.6884, 0.2237], ["H", "2i", 0.5114, 0.0971, 0.03], ["H", "2i", 0.5526, 0.811, 0.3672], ["O", "2i", 0.0321, 0.3697, 0.0229], ["O", "2i", 0.2175, 0.1649, 0.0978], ["O", "2i", 0.3233, 0.5333, 0.8907], ["N", "2i", 0.3534, 0.197, 0.4012]], "relaxed_in": "r²SCAN+rVV10", "starting_structure": "a measured one from the Crystallography Open Database"}, "ground_state": {"method": "r²SCAN+rVV10", "program": "dft", "energy_above_hull_meV_per_atom": 198, "magnetic_order": "none"}, "notes_on_the_results": {"notes": ["The conduction band comes within 0.02 eV of its bottom at the zone-boundary point k = (0.5, 0.5, 0) too.", "Electrons, whose edge lies at the zone-boundary point k = (0.5, 0.5, 0.5): 23.3 mₑ at 33° from the normal to the bc plane, 49.3 at 17° from [111] and 170 at 11° from [1−11], with a harmonic mean of 43.4. Their band comes within 0.02 eV of that edge at the zone-boundary point k = (0.5, 0.5, 0), where the gap counts as direct. Their density-of-states mass, with all bands and valleys, is 11.8 mₑ. At the edge's own wavevector, the next band lies 0.17 eV higher. Among the states within 0.1 eV of the edge, that vertical distance falls to about 0.11 eV.", "The remaining notes are on the crystal's structure and ground state.", "Its volume ends 7% smaller than in the measured structure from which it began. The calculation leaves out thermal and zero-point expansion."], "on_the_method": {"known_error": "We have no test on crystals of molecules or on bands as narrow as its electrons' and holes', whose masses depend strongly on the functional, and whose real carriers often hop as small polarons."}}, "run_times": {"this_property": ["r²SCAN+rVV10 single point with band energies, 6 runs (80 atoms, 16 k-points): from 15 s (bands at 43 k-points) to 3.0 min (bands at 320 k-points) on 16 vCPUs, summing to 5.4 min.", "BoltzTraP2, band interpolation and Boltzmann transport (80 atoms, 4 bands, 286 irreducible k-points): 4 s on 4 vCPUs (AMD EPYC).", "Together these used 87 vCPU-minutes."]}}